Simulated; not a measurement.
{"formula": "Ta4AlC3", "space_group": "P6_3/mmc", "property": "relaxed structure and ground state", "method": {"name": "HSEsol", "program": "dft", "in_general": "The crystal is relaxed with density functional theory in a plane-wave PAW code, using HSEsol, a hybrid of PBEsol with a quarter of exact exchange at short range, with spin. DFT starts from a learned potential's guess (PET-MAD or PET-OMat) where that lies near the starting structure, and from the starting structure too where the guess goes far. A few collinear magnetic orders are tried wherever a moment survives, and the relaxation keeps the starting symmetry unless such an order lowers it. All this is at 0 K, for perfectly ordered crystals, without zero-point energy, spin–orbit coupling, a Hubbard U or long-range dispersion forces. Here r²SCAN relaxes each crystal first and searches its magnetic orders. HSEsol then relaxes it again on a coarser k-mesh, and its energy is corrected to the usual mesh by the change that r²SCAN shows between the two. In HSE06, where we tested it, that leaves an error of about 2 meV per atom in an insulator, and up to 20 in a metal. Where both functionals give a crystal no moments and a gap of over 0.15 eV, and r²SCAN shows that the coarser mesh displaces its structure, that is corrected in the same way.", "caveats": ["HSEsol keeps HSE06's screening length, which HSE06's authors chose partly by its agreement with 13 solids' measured band gaps.", "Two forms have this group. This is β, with some Ta in trigonal prisms of C, and α is calculated apart."]}, "notes": ["HSEsol began from r²SCAN's result, and ran on a coarser k-mesh. Its energy is corrected to the usual mesh by the change that r²SCAN shows between the two, which in a metal leaves it uncertain by 5 to 20 meV per atom."], "values": {"volume_Å3_per_atom": 12.43, "density_g_per_cm3": 13.14, "formation_energy_eV_per_atom": -0.659, "band_gap_eV": 0.0, "magnetic_order": "none"}, "structure": {"cell": {"a": 3.065, "c": 24.444}, "sites": [["Ta", "4f", "1/3", "2/3", 0.0546], ["Ta", "4f", "1/3", "2/3", 0.6592], ["Al", "2c", "1/3", "2/3", 0.25], ["C", "2a", 0, 0, 0], ["C", "4e", 0, 0, 0.11]], "relaxed_in": "HSEsol", "starting_structure": "a calculated one from the Materials Project", "before_relaxation": {"space_group": "P6_3/mmc", "cell": {"a": 3.108, "c": 24.682}, "sites": [["Ta", "4f", "1/3", "2/3", 0.0546], ["Ta", "4f", "1/3", "2/3", 0.6592], ["Al", "2c", "1/3", "2/3", 0.25], ["C", "2a", 0, 0, 0], ["C", "4e", 0, 0, 0.1103]]}}, "notes_on_the_results": {"notes": ["Relaxed Ta₄AlC₃: space group P6_3/mmc, 16 atoms in the primitive cell, 12.43 Å³ per atom, 13.14 g/cm³", "Neighbours: Ta1 has 6 C (3 at 2.22 and 3 at 2.23 Å) and 12 Ta (6 at 3.07, 3 at 3.11 and 3 at 3.20 Å) [TaC₆ trigonal prism]. Ta2 has 3 C at 2.14 Å, 3 Al at 2.84 Å and 9 Ta (6 at 3.07 and 3 at 3.11 Å). Al has 6 Ta at 2.84 Å and 6 Al at 3.07 Å [anticuboctahedron]. C1 has 6 Ta at 2.22 Å. C2 has 6 Ta (3 at 2.14 and 3 at 2.23 Å).", "Formation energy: −0.659 eV per atom, from bcc Ta (space group Im-3m), fcc Al (space group Fm-3m) and graphite (space group P6_3/mmc).", "Magnetism: no moments. No lower state with moments came from a search in r²SCAN, or from a start with high spins in HSEsol.", "r²SCAN had relaxed the crystal to 12.71 Å³ per atom.", "Band gap (HSEsol): none, so it is a metal."]}, "run_times": {"this_calculation": ["The learned potential PET-MAD, first guess at the structure, which DFT may not use (16 atoms): 8 s on 4 vCPUs (AMD EPYC).", "r²SCAN single point, 7 runs (16 atoms): from 3 s (64 k-points) to 34 s (288 k-points, spin-polarised, light settings) on 4 vCPUs (AMD EPYC), summing to 1.8 min.", "r²SCAN relaxation, 2 runs (16 atoms, 6 steps): 45 s (512 k-points) and 46 s (288 k-points) on 16 vCPUs (Intel Xeon).", "HSEsol single point, 3 runs (16 atoms, 64 k-points): from 23 s to 85 s (spin-polarised) on 16 vCPUs, summing to 3.0 min.", "HSEsol relaxation (16 atoms, 64 k-points, 6 steps): 3.0 min on 16 vCPUs (Intel Xeon).", "Together these used 2.1 vCPU-hours."]}}